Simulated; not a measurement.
{"formula": "GaCrS3", "space_group": "Pnma", "property": "magnetic ordering temperature, exchange couplings and magnons", "method": {"name": "r²SCAN fit to collinear orders' energies, with a classical Monte Carlo", "program": "The DFT code and UppASD 6.0.2", "known_error": "On insulators in our tests, it came within a quarter of the measured ordering temperature for 8 of 17, and was mostly too high."}, "notes": ["The couplings are from the energies of collinear orders, with the relaxed crystal held. 18 runs were made, in cells of up to 60 atoms. The k-meshes have 36 to 84 points.", "The magnons are from linear spin-wave theory without anisotropy.", "The Curie–Weiss temperature is much rougher than an ordering temperature, and can have the wrong sign where couplings compete.", "A coupling's neighbours are the number of such pairs that an atom of its first site has, on average.", "With the same couplings, quantum spins S would have mean-field and Curie–Weiss temperatures (S + 1)/S times as large as these classical ones.", "For Cr, Mn, Fe and Ni, r²SCAN's couplings are about 1.2 to 2.2 times too strong (judging by Alaei et al., arXiv:2504.15764). Classical spins order too low, which partly hides that in the temperature.", "The remaining notes are on the crystal's structure and ground state.", "r²SCAN can choose the wrong magnetic order, or give one to a crystal that really has none."], "caution": "The crystal's structure or ground state is in some doubt; see the notes after the results.", "values": {"neel_temperature_K": 99, "mean_field_temperature_K": 187, "curie_weiss_temperature_K": 143, "model_keeps_the_order": true, "magnon_bandwidth_meV": 56, "fastest_magnon_speed_km_per_s": 4.3, "slowest_magnon_speed_km_per_s": 2.8, "mean_spins_with_what_they_induce_μB": {"Cr": 3.0}, "chief_couplings": [{"pair": "Cr–Cr", "distance_Å": 3.59, "neighbours": 2, "spins": "parallel", "J_meV": 16.6}, {"pair": "Cr–Cr", "distance_Å": 3.68, "neighbours": 2, "spins": "parallel", "J_meV": 6.7}, {"pair": "Cr–Cr", "distance_Å": 5.92, "neighbours": 2, "spins": "opposed", "J_meV": -1.5}, {"pair": "Cr–Cr", "distance_Å": 6.27, "neighbours": 2, "spins": "parallel", "J_meV": -0.43}, {"pair": "Cr–Cr", "distance_Å": 6.9, "neighbours": 4, "spins": "opposed", "J_meV": -0.42}, {"pair": "Cr–Cr", "distance_Å": 6.92, "neighbours": 4, "spins": "opposed", "J_meV": -0.29}, {"pair": "Cr–Cr", "distance_Å": 7.17, "neighbours": 2, "spins": "parallel", "J_meV": -1.5}]}, "structure": {"cell": {"a": 9.783, "b": 3.586, "c": 11.881}, "sites": [["Ga", "4c", 0.2345, 0.25, 0.2042], ["Cr", "4c", 0.404, 0.25, 0.8903], ["S", "4c", 0.2615, 0.25, 0.3932], ["S", "4c", 0.4065, 0.25, 0.683], ["S", "4c", 0.4266, 0.25, 0.0953]], "relaxed_in": "r²SCAN", "starting_structure": "a calculated one from the Open Quantum Materials Database"}, "ground_state": {"method": "r²SCAN", "program": "dft", "energy_above_hull_meV_per_atom": 0, "magnetic_order": "antiferromagnetic"}, "notes_on_the_results": {"notes": ["They are fitted to E = −Σ J e·e over pairs of unit vectors, so a positive J favours parallel spins. There are 7 couplings, out to 7.2 Å, which take in those of longer bonds. The fit misses the energies by 0.03 meV per spin, where those energies span 43 meV per spin.", "All of one atom's couplings add up to: Cr +48.4 meV. In such a sum each counts as positive where it favours this order. In the model, parallel spins lie 5.8 meV per spin above this order, with the structure held.", "In the model this order is stable against every small turn, so no spiral, canting or other order lies lower.", "The remaining notes are on the crystal's structure and ground state.", "Without a U, the gap in r²SCAN of a compound with moments on an open d shell can be several times too narrow."]}, "run_times": {"this_property": ["r²SCAN single point, 12 runs (spin-polarised): from 98 s (20 atoms, 84 k-points) to 8.0 min (40 atoms, 45 k-points) on 4 vCPUs (Intel Xeon), summing to 38 min.", "r²SCAN single point, 6 runs (60 atoms, 36 k-points, spin-polarised): 2.0 to 3.0 min each on 16 vCPUs (Intel Xeon), summing to 14 min.", "UppASD, classical Heisenberg Monte Carlo temperature scan with the model's ground state and spin waves (4 spins and 36 couplings per cell, supercells of some thousands of spins): 20 s on 16 vCPUs (Intel Xeon).", "Together these used 6.4 vCPU-hours."]}}